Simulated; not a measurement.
{"formula": "SrYAuSe3", "space_group": "P2_1/m", "property": "Seebeck coefficient against doping and temperature", "of": {"carriers": "holes"}, "method": {"name": "Boltzmann equation at a constant relaxation time, on r²SCAN's bands with spin–orbit coupling and without rVV10", "program": "The DFT code and BoltzTraP2 26.3.1", "known_error": "In our tests on 18 doped crystals with gaps under 1 eV in r²SCAN, it missed 76 measured coefficients by 24 μV/K in the median, and nine in ten by under 100. Our checks add no k-points between the lines that a note describes, so a value can occasionally be off by several times what they show, above all where many bands cross near an edge, as in a supercell."}, "notes": ["The undoped values hang on the gap, and the coefficient above all on the assumption that electrons and holes have the same relaxation time. At 300 K they hold only for a perfect crystal, since a real one's defects can outnumber so few carriers.", "Each mass is that of one parabolic band with as many holes and the same conductivity or Seebeck coefficient. Those are of the holes alone, and count the undoped crystal's own among them.", "While one sign of carrier conducts, the coefficient depends on how the relaxation time changes with energy, and not on its length. The second set of values has scattering in proportion to the density of states, which in doped crystals missed measurements by more, nearly always falling short, and sometimes had the wrong sign.", "The highest power factor is sought among the dopings of 10¹⁷ to 10²¹ per cm³ that give the coefficient the carriers' own sign, and leave the Fermi level within 0.5 eV of the gap.", "Doping only moves the Fermi level in the static crystal's bands, which is crude at 10²¹ per cm³. Phonon drag and polarons are left out, and whether the crystal can be so doped or so heated isn't calculated."], "caution": "Some of these results are doubtful; see the notes after them.", "structure": {"cell": {"a": 8.281, "b": 4.116, "c": 9.317, "beta": 104.65}, "sites": [["Sr", "2e", 0.2045, 0.25, 0.2492], ["Y", "2e", 0.68, 0.25, 0.1683], ["Au", "2e", 0.1074, 0.25, 0.5814], ["Se", "2e", 0.0874, 0.25, 0.8617], ["Se", "2e", 0.566, 0.25, 0.85], ["Se", "2e", 0.7194, 0.25, 0.4808]], "relaxed_in": "r²SCAN+rVV10", "starting_structure": "a calculated one from the Open Quantum Materials Database"}, "values": {"net_doping_per_cm3": [1e+18, 1e+19, 1e+20, 1e+21], "seebeck_coefficient_microvolt_per_K": {"300 K": [512, 316, 138, 17], "600 K": [70, 374, 204, 35], "900 K": [-95, 87, 230, 55]}, "seebeck_coefficient_with_scattering_by_density_of_states_microvolt_per_K": {"300 K": [450, 257, 97, 32], "600 K": [-236, 271, 167, 45], "900 K": [-223, -135, 182, 55]}, "seebeck_coefficient_by_axis_microvolt_per_K": {"best conducting": {"300 K": [513, 318, 140, 21], "600 K": [227, 388, 208, 39], "900 K": [48, 210, 240, 57]}, "second": {"300 K": [511, 315, 132, -55], "600 K": [-292, 292, 173, -45], "900 K": [-322, -246, 153, -10]}, "third": {"300 K": [470, 274, 98, -1], "600 K": [-125, 304, 177, 41], "900 K": [-124, 4, 218, 136]}}, "conductivity_over_relaxation_time_1e18_per_ohm_m_s": {"300 K": [0.042, 0.42, 3.7, 20], "600 K": [0.097, 0.34, 3.1, 19], "900 K": [0.63, 0.62, 2.7, 17]}, "conductivity_over_relaxation_time_by_axis_1e18_per_ohm_m_s": {"best conducting": {"300 K": [0.11, 1.1, 9.4, 56], "600 K": [0.2, 0.86, 8.0, 53], "900 K": [1.1, 1.3, 7.0, 49]}, "second": {"300 K": [0.017, 0.17, 1.5, 2.7], "600 K": [0.082, 0.13, 1.1, 2.6], "900 K": [0.7, 0.48, 0.84, 2.5]}, "third": {"300 K": [0.003, 0.028, 0.19, 0.67], "600 K": [0.0088, 0.018, 0.14, 0.66], "900 K": [0.045, 0.039, 0.12, 0.77]}}, "undoped_seebeck_coefficient_microvolt_per_K": {"300 K": -224, "600 K": -137, "900 K": -114}, "undoped_seebeck_coefficient_with_scattering_by_density_of_states_microvolt_per_K": {"300 K": -605, "600 K": -313, "900 K": -228}, "undoped_seebeck_coefficient_by_axis_microvolt_per_K": {"best conducting": {"300 K": 0, "600 K": 25, "900 K": 26}, "second": {"300 K": -590, "600 K": -394, "900 K": -325}, "third": {"300 K": -531, "600 K": -244, "900 K": -134}}, "undoped_conductivity_over_relaxation_time_1e18_per_ohm_m_s": {"300 K": 0.00075, "600 K": 0.1, "900 K": 0.64}, "undoped_conductivity_over_relaxation_time_by_axis_1e18_per_ohm_m_s": {"best conducting": {"300 K": 0.0014, "600 K": 0.18, "900 K": 1.1}, "second": {"300 K": 0.00072, "600 K": 0.11, "900 K": 0.74}, "third": {"300 K": 0.00015, "600 K": 0.011, "900 K": 0.047}}, "undoped_carriers_of_each_sign_per_cm3": {"300 K": 5900000000000000.0, "600 K": 1e+18, "900 K": 7.4e+18}, "fermi_level_below_the_valence_band_top_eV": {"300 K": [-0.09, -0.03, 0.05, 0.25], "600 K": [-0.22, -0.12, 0.01, 0.26], "900 K": [-0.25, -0.21, -0.04, 0.25]}, "conductivity_mass_in_electron_masses": {"300 K": [0.66, 0.68, 0.76, 1.4], "600 K": [0.85, 0.86, 0.92, 1.5], "900 K": [1.0, 1.0, 1.1, 1.6]}, "seebeck_mass_in_electron_masses": {"300 K": [1.2, 1.2, 1.2, 0.56], "600 K": [1.1, 1.1, 1.1, 0.59], "900 K": [0.99, 0.99, 0.97, 0.62]}, "highest_power_factor_over_relaxation_time_1e10_W_per_m_K2_s": {"300 K": 7.2, "600 K": 13, "900 K": 16}, "doping_at_that_power_factor_per_cm3": {"300 K": 8e+19, "600 K": 1e+20, "900 K": 2e+20}, "seebeck_coefficient_at_that_power_factor_microvolt_per_K": {"300 K": 157, "600 K": 173, "900 K": 174}, "gap_of_these_bands_eV": 0.4}, "ground_state": {"method": "r²SCAN+rVV10", "program": "dft", "energy_above_hull_meV_per_atom": 44, "magnetic_order": "none"}, "notes_on_the_results": {"notes": ["The undoped crystal's own electrons and holes change the coefficient by 10 μV/K or more up to 10¹⁹ per cm³ at 600 K and up to 10¹⁹ at 900 K, and the second set's often at heavier doping and lower temperature too. Those values, of which some even have their sign reversed, hang on the gap, and on giving electrons and holes the same relaxation time. r²SCAN usually makes a gap too narrow. HSE06 gives these bands a gap of 0.91 eV.", "The bands have a gap of 0.40 eV, against a gap of 0.44 eV without spin–orbit coupling.", "Within 0.3 eV of their top, the valence bands have maxima at Γ (one valley).", "The sums count the calculated bands' states within 1.2 eV of the band edges, with BoltzTraP2's limit on the Fermi function's argument (fd._FD_XMAX) set to 60. For the second set, our script finds the mean squared velocity at each energy in bins of 0.005 meV, on up to eight randomly shifted k-meshes.", "BoltzTraP2 interpolated the bands from 749 k-points that symmetry leaves distinct, and misses further points near the edges by about 1 meV. The crystal's lattice planes lie up to 9.0 Å apart, so each k-point near a band edge was put on a line of 16 across the zone, at right angles to those planes. As a check, the sums were repeated with lines of half as many, and with a Fourier series that is smoother from one line to the next, each time with other random shifts. That changes the given tables of Seebeck coefficients and conductivities by 1% or less, with a coefficient's size taken as at least 86 μV/K and at most 500.", "The values without an axis are for grains of all orientations side by side. In so low a symmetry the axes are the conductivity's principal ones, which are found anew at each doping and temperature. It can conduct under 5% as well along the second and along the third as it does at best, so the coefficient there is of little use, and a few carriers of the other sign can set it.", "The remaining notes are on the crystal's structure and ground state.", "In r²SCAN+rVV10, a gap as narrow as this crystal's is often half the real one, or less."]}, "run_times": {"this_property": ["r²SCAN single point, 2 runs (12 atoms): 13 s (36 k-points) and 24 s (120 k-points) on 4 vCPUs (AMD EPYC).", "r²SCAN single point with band energies (12 atoms, 80 k-points, bands at 141 k-points): 21 s on 16 vCPUs (AMD EPYC).", "r²SCAN single point with band energies (12 atoms, 80 k-points, bands at 5 k-points): 22 s on 4 vCPUs (AMD EPYC).", "r²SCAN+SOC single point with band energies, 3 runs (12 atoms, 72 k-points): from 32 s (bands at 39 k-points) to 63 s (bands at 143 k-points) on 16 vCPUs, summing to 2.6 min.", "r²SCAN+SOC single point with band energies, 3 runs (12 atoms, 72 k-points): from 66 s (bands at 168 k-points) to 2.5 min (bands at 167 k-points) on 16 vCPUs (Intel Xeon), summing to 5.0 min.", "BoltzTraP2, band interpolation and Boltzmann transport, 3 runs (12 atoms, 6 bands): from 10 s to 10 s (both of those: 749 irreducible k-points) on 4 vCPUs (AMD EPYC), summing to 30 s.", "BoltzTraP2, band interpolation and search for valleys (12 atoms, 6 bands, 253 irreducible k-points): 3 s on 4 vCPUs (AMD EPYC).", "Together these used 2.2 vCPU-hours."]}}